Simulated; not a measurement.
{"series": "Exchange of hydroxide, oxide or water for C₆H₆O₂, to give Ta(V) with 1 × catecholate, at a net charge of q", "what_changes": "the net charge q, by protons", "about": "These values are gathered from the members' own records, and the series may have further members that aren't given here. A pair of members is compared in the methods that have both. The methods disagree on it if two put it in opposite orders, each by more than any stated margin, and it's otherwise too close to tell if one is within that margin. Signs are counted likewise. A percentage is null where the mean size is within the margin. Agreement between methods doesn't show that they're right.", "quantities": [{"quantity": "log₁₀ K of exchange, with 12 outer waters", "methods_and_checks": ["Single points in def2-TZVPD and SMD water, with any CCSD(T) in a local approximation (DLPNO) and near its basis limit, on B3LYP-D4's structures and vibrations of the lowest forms that a learned potential proposed, at 25 °C. Any CCSD(T) has ωB97M-V's outer waters. All methods share their arrangements, which scatter by about 6 kJ/mol a solute, so small differences between members may be chance. We found too few measured constants of this sort to check it. As a rough guide, this is the check of our binding constants. Against 553 binding constants that were measured, or follow from measured constants, ωB97M-V's values with 12 outer waters were 2.5 powers of ten off on average (50% of their mean size), with a mean error of +1.8.", "The local approximation can err more for a metal's oxo ions than for other species. On seven such reactions it was within 0.04 eV of canonical CCSD(T) for four, and off by 1.0, 2.2 and 2.3 powers of ten for the rest, the last being for HMnO₄'s pKa with no outer waters, which it puts at −2.0 against the canonical −4.3 (about 50% off)."], "members": [{"member": "q = 0", "note": "[TaO(OH)₃(H₂O)₂] + C₆H₆O₂ ⇌ [Ta(C₆H₄O₂)(OH)₃(H₂O)] + 2 H₂O.", "ωB97M-V": 5.1, "PBE0-D3(BJ)": 7.6, "r²SCAN-D4": 6.7}, {"member": "q = −1", "note": "[TaO(OH)₄(H₂O)]⁻ + C₆H₆O₂ ⇌ [TaO(C₆H₄O₂)(OH)₂(H₂O)]⁻ + 2 H₂O.", "ωB97M-V": 7.8, "PBE0-D3(BJ)": 10.1, "r²SCAN-D4": 8.8, "CCSD(T)": 9.5}]}, {"quantity": "log₁₀ K of exchange, with no outer waters", "methods_and_checks": ["Single points in def2-TZVPD and SMD water, with any CCSD(T) in a local approximation (DLPNO) and near its basis limit, on B3LYP-D4's structures and vibrations of the lowest forms that a learned potential proposed, at 25 °C. Each species' form was chosen by ωB97M-V, allowing for outer waters, and so needn't be its lowest without them, or in another method. We found too few measured constants of this sort to check it. As a rough guide, this is the check of our binding constants. Against 553 binding constants that were measured, or follow from measured constants, ωB97M-V's values with no outer waters were 9.3 powers of ten off on average (185% of their mean size), with a mean error of +9.3.", "The local approximation can err more for a metal's oxo ions than for other species. On seven such reactions it was within 0.04 eV of canonical CCSD(T) for four, and off by 1.0, 2.2 and 2.3 powers of ten for the rest, the last being for HMnO₄'s pKa with no outer waters, which it puts at −2.0 against the canonical −4.3 (about 50% off)."], "members": [{"member": "q = 0", "note": "[TaO(OH)₃(H₂O)₂] + C₆H₆O₂ ⇌ [Ta(C₆H₄O₂)(OH)₃(H₂O)] + 2 H₂O.", "ωB97M-V": 8.5, "PBE0-D3(BJ)": 9.0, "r²SCAN-D4": 9.0, "LC-ωPBE-D3(BJ)": 9.3}, {"member": "q = −1", "note": "[TaO(OH)₄(H₂O)]⁻ + C₆H₆O₂ ⇌ [TaO(C₆H₄O₂)(OH)₂(H₂O)]⁻ + 2 H₂O.", "ωB97M-V": 9.0, "PBE0-D3(BJ)": 9.8, "r²SCAN-D4": 9.6, "LC-ωPBE-D3(BJ)": 9.5, "CCSD(T)": 10.7}]}, {"quantity": "the product's shortest bond from the centre to that ligand, in Å", "methods_and_checks": ["B3LYP-D4 in C-PCM water, with no outer waters. Each species' form was chosen by ωB97M-V, allowing for outer waters, and so needn't be its lowest without them, or in another method."], "members": [{"member": "q = 0", "note": "In [Ta(C₆H₄O₂)(OH)₃(H₂O)].", "B3LYP-D4": 2.015}, {"member": "q = −1", "note": "In [TaO(C₆H₄O₂)(OH)₂(H₂O)]⁻.", "B3LYP-D4": 2.074}]}]}